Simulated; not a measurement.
{"formula": "AgPtH2Cl8", "space_group": "C2/m", "property": "magnetic ground state among collinear orders", "method": {"name": "r²SCAN+rVV10", "program": "dft", "known_error": "On insulators without a U in our tests, it told rightly whether a magnet has a net moment or is an antiferromagnet in 124 of 135, missed measured ordered moments by 0.4 μB on average, and gave an order to 9 of 22 that really have none. Its competing phases and elements may have used any of our builds. Put on one zero, their energies agreed within 0.13 meV per atom in nine of ten, but about one magnetic run in fifty ended in another state."}, "notes": ["The moments are spins alone, and a site's is that within a sphere whose radius is about 0.4 of its atom's shortest bond.", "A label such as Cl3 counts that element's sites, in the structure's order.", "The values with spin–orbit coupling rest on a further run, with no atom moved and the spins started along c. All the others leave it out.", "Without a U, the gap in r²SCAN+rVV10 of a compound with moments on an open d shell can be several times too narrow."], "caution": "Some of these results are doubtful; see the notes after them.", "values": {"magnetic_order": "antiferromagnetic", "kind_of_order_is_decided_in_this_method": true, "net_moment_μB_per_formula_unit": 0.0, "site_moments_μB": {"Ag": [0.36, -0.36], "Cl3": [0.11, -0.11]}, "with_spin_orbit": {"sizes_of_spin_moments_μB": {"Ag": 0.35}}, "without_it_on_the_same_k_points": {"sizes_of_spin_moments_μB": {"Ag": 0.36}}, "list_of_orders": [{"order": "the ground state's order (spins opposed in all of the Ag–Ag pairs at 6.17 Å and all at 7.10 Å)", "energy_meV_per_magnetic_atom": -28}, {"order": "spins opposed in none of the Ag–Ag pairs at 6.17 Å and all at 7.10 Å", "energy_meV_per_magnetic_atom": -28}, {"order": "parallel spins", "energy_meV_per_magnetic_atom": 0}, {"order": "spins opposed in all of the Ag–Ag pairs at 6.17 Å and none at 7.10 Å", "energy_meV_per_magnetic_atom": 0.4}]}, "structure": {"cell": {"a": 9.623, "b": 7.772, "c": 7.045, "beta": 91.72}, "sites": [["Ag", "2a", 0, 0, 0], ["Pt", "2c", 0, 0, 0.5], ["H", "4i", 0.2855, 0, 0.8002], ["Cl", "4i", 0.2428, 0, 0.5053], ["Cl", "4i", 0.3008, 0, 0.9873], ["Cl", "8j", 0.0016, 0.2105, 0.7348]], "relaxed_in": "r²SCAN+rVV10", "starting_structure": "a calculated one from the Alexandria database"}, "ground_state": {"method": "r²SCAN+rVV10", "program": "dft", "energy_above_hull_meV_per_atom": 10}, "notes_on_the_results": {"notes": ["By their coarse meshes of k-points, the list's energies can be several meV off.", "The crystal's relaxation began in space group P-1 with 12 atoms in the primitive cell, and ended within 0.03 Å of the higher symmetry of space group C2/m.", "Spins are opposed in all of the Ag–Ag pairs at 6.18 Å and in all at 7.05 Å. With its spins parallel, the net moment is 0.99 μB per formula unit, which counts the spin outside the spheres too.", "This is the lowest state found from 13 collinear starts. The list's distances and energies, per Ag, are from rougher runs with fewer k-points, on the structure relaxed from parallel spins. With the two compared states relaxed and with the full k-points, this state lies 39 meV per Ag below parallel spins. The list leaves out further states, from +1.3 up."]}}